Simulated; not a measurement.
{"formula": "CsRuBr6", "space_group": "F-43m", "property": "band gap", "method": {"name": "HSE06, without phonons or spin–orbit coupling", "program": "dft", "known_error": "In our one test on a magnet of a 4d or 5d metal HSE06's gap was about 2 eV wider than the measured one, and in 44 magnetic insulators of 3d metals it missed by 0.7 eV on average."}, "notes": ["Whether the gap is direct is judged in the zone of the magnetic cell, which is twice as large as the crystal's primitive cell and folds its bands.", "The remaining notes are on the crystal's structure and ground state.", "r²SCAN+rVV10 can choose the wrong magnetic order, or give one to a crystal that really has none."], "caution": "The crystal's structure or ground state is in some doubt; see the notes after the results.", "values": {"band_gap_eV": 0.95, "gap_type": "direct", "least_direct_gap_eV": 0.95}, "structure": {"cell": {"a": 10.409}, "sites": [["Cs", "4a", 0, 0, 0], ["Ru", "4c", 0.25, 0.25, 0.25], ["Br", "24g", 0.0125, 0.25, 0.25]], "relaxed_in": "r²SCAN+rVV10", "starting_structure": "a calculated one, made by putting other elements into a structure from the Materials Project or the Crystallography Open Database and relaxing it with the learned potential PET-OMat"}, "ground_state": {"method": "r²SCAN+rVV10", "program": "dft", "energy_above_hull_meV_per_atom": 53, "band_gap_eV": 0.28, "magnetic_order": "antiferromagnetic"}, "notes_on_the_results": {"notes": ["The remaining notes are on the crystal's structure and ground state.", "In its magnetic order, a distortion strains the crystal by up to 0.8% and shifts atoms by up to 0.02 Å, which is averaged out in the structure that is given.", "The ground state leaves out spin–orbit coupling, which is strong on Ru, and can change or remove the moments, and with them the order and any gap."]}, "run_times": {"this_property": ["HSE06 single point with band energies, 2 runs (16 atoms, 18 k-points, spin-polarised): 48 s (bands at 5 k-points) and 86 s (bands at 4 k-points) on 16 vCPUs.", "HSE06 single point with band energies (16 atoms, 18 k-points, bands at 4 k-points, spin-polarised): 52 s on 32 vCPUs (Intel Xeon).", "PBEsol+U single point, 4 runs (16 atoms, 4 k-points, spin-polarised): 7 to 12 s each on 4 vCPUs, summing to 37 s.", "PBEsol+U search for the lowest filling of the orbitals (16 atoms, 4 k-points, spin-polarised, light settings): 6 s on 4 vCPUs (AMD EPYC).", "Together these used 66 vCPU-minutes."]}}